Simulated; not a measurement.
{"conductor": "IrAl (CsCl type)", "boundary": "Σ3 (110) twist boundary", "disorientation_deg": 60.0, "series": ["The resistance of grain boundaries in IrAl (CsCl type): twist on (110)", "The resistance of the Σ3 (110) twist boundary in cubic conductors"], "method": "Landauer transmission at zero bias between two semi-infinite perfect crystals, from plane-wave PAW DFT in our DFT code, in r²SCAN, PBEsol, LAK (the meta-GGA of Lebeda, Aschebrock and Kümmel) and PBEsol+SOC (with spin–orbit coupling), all on one structure. The junction's potential comes from a slab of 138 atoms, with about 15 Å or more of each crystal, k-points that span 38 Å or more, a Gaussian smearing of 0.1 eV and no search for lower electronic states. The program then solved that slab again with Fermi–Dirac occupations at 300 K, on k-points that it chose for an error of 1% in the resistance (432 inequivalent ones in r²SCAN, where the table of runs counts the first run's). Each crystal's potential comes from a bulk run of its own. The plane waves fade out smoothly around 570 eV in r²SCAN, 330 eV in PBEsol, 570 eV in LAK and 330 eV in PBEsol+SOC. The conductance per area, G, is averaged over the electrons' energies at 300 K, with the atoms at rest, and is summed over 2,157 inequivalent k-points in r²SCAN, which the program refined. With G₁ and G₂ the perfect crystals' ballistic conductances, the specific resistance is 1/G − (1/G₁ + 1/G₂)/2, a formula that takes the arriving electrons' directions to be randomised. 1 fΩ m² is 10⁻¹⁵ Ω m².", "structure_found_by": "The clean boundary is flat, ordered and at 0 K. 439 trials on interatomic potentials, ranked by the learned potential PET-MAD, proposed its forms, at the crystal's own composition. r²SCAN relaxed the best in a periodic bicrystal, whose boundaries are about 14 Å apart, and this is the lowest that ended soundly, or the simplest that ties with it. It was then set between two perfect crystals at r²SCAN's lattice, which were held at the offset of that bicrystal's grains, and r²SCAN relaxed the 19 Å between them again, in a slab with about 7 Å or more of each.", "tests": "On 15 ordered grain boundaries in 11 conductors, 25 Å of each crystal in the slab changed the resistance by at most 0.5%. Relaxing a region about 10 Å thicker around each of those boundaries changed its resistance by at most 2%. As a second code, SIESTA with TBtrans repeated 200 of our smaller ordered boundaries in PBEsol, on the same structures and by the same formula. Of those, 95 had a guest, and 183 were drawn at random. It gave no result on 2 more. Our DFT code's whole resistance differed from SIESTA's by a median 1.3%, and by at most 20%.", "lab_check": "We found no usable measurement of the resistance of a boundary or fault in such a compound. On elemental metals' clean boundaries this method missed its lab check, as in earlier studies, since real polycrystals resisted up to several times as much.", "doubts": ["Some of these results are doubtful; see the notes after them."], "results": {"r²SCAN": {"specific_resistance_fOhm_m2": 10.9, "conductance_per_fOhm_m2": 0.07069, "perfect_crystal's_ballistic_conductance_per_fOhm_m2": 0.308, "percent_of_channels_reflected": 77.1, "percent_that_must_reflect_for_want_of_a_channel_at_the_same_wavevector_of_this_cell": 18.0, "program's_estimate_of_the_k_sum's_error_in_the_conductance_percent": 0.8}, "PBEsol": {"specific_resistance_fOhm_m2": 8.97, "conductance_per_fOhm_m2": 0.08292, "perfect_crystal's_ballistic_conductance_per_fOhm_m2": 0.324, "percent_of_channels_reflected": 74.4, "percent_that_must_reflect_for_want_of_a_channel_at_the_same_wavevector_of_this_cell": 16.0, "program's_estimate_of_the_k_sum's_error_in_the_conductance_percent": 0.8}, "LAK": {"specific_resistance_fOhm_m2": 16.2, "conductance_per_fOhm_m2": 0.0507, "perfect_crystal's_ballistic_conductance_per_fOhm_m2": 0.282, "percent_of_channels_reflected": 82.0, "percent_that_must_reflect_for_want_of_a_channel_at_the_same_wavevector_of_this_cell": 23.0, "program's_estimate_of_the_k_sum's_error_in_the_conductance_percent": 0.8}, "PBEsol+SOC": {"specific_resistance_fOhm_m2": 10.0, "conductance_per_fOhm_m2": 0.07525, "perfect_crystal's_ballistic_conductance_per_fOhm_m2": 0.305, "percent_of_channels_reflected": 75.3, "percent_that_must_reflect_for_want_of_a_channel_at_the_same_wavevector_of_this_cell": 15.0, "program's_estimate_of_the_k_sum's_error_in_the_conductance_percent": 0.8}}, "range_across_methods_as_percent_of_their_mean": 62.5, "resistivity_that_one_such_boundary_across_a_line_every_10_nm_would_add_uOhm_cm": {"r²SCAN": 109, "PBEsol": 89.7, "LAK": 162, "PBEsol+SOC": 100}, "copper_calculated_likewise": {"boundary": "Σ5 (210)[001] symmetric tilt boundary", "specific_resistance_fOhm_m2": {"r²SCAN": 0.142, "PBEsol": 0.14, "LAK": 0.146}, "this_boundary's_over_that": {"r²SCAN": 77, "PBEsol": 64, "LAK": 110}}, "the_boundary": {"about": "In r²SCAN, for the clean boundary in the periodic bicrystal. A bond joins unlike atoms within 3.24 Å. An atom is disturbed if its neighbours lie, as a root mean square, over a tenth of the shortest bond from their places in either grain.", "lattice_constants_A": [2.994, 2.994, 2.994], "energy_J_m2": 0.725, "excess_volume_A3_per_A2": 0.15, "repeat's_area_A2": 38.0, "the_boundary's_plane_is": "no mirror or glide plane", "disturbed_atoms_per_nm2": 31.6, "net_bonds_missing_per_nm2": 10.5, "shortest_distances_A": {"bicrystal": {"Al–Al": 2.69, "Al–Ir": 2.53, "Ir–Ir": 2.74}, "bulk": {"Al–Al": 2.99, "Al–Ir": 2.59, "Ir–Ir": 2.99}}}, "its_electrons": {"method": "r²SCAN", "percent_reflected_at_0.15_eV_below_the_Fermi_level_at_it_and_0.15_eV_above": [84, 76, 73], "least_and_most_Bader_charge_e": {"between_the_crystals": {"Al": [2.23, 2.33], "Ir": [-2.65, -2.17]}, "in_the_lower_crystal": {"Al": 2.33, "Ir": -2.32}}}, "structure": {"repeat_in_the_plane_A": [[7.3328, 0.0, 0.0], [0.0, 5.1851, 0.0]], "lower_crystal": {"fills_the_heights_below_A": 3.253, "vectors_A": [[2.4443, -1.7284, 0.0], [2.4443, 3.4567, 0.0], [-1.2221, -1.7284, 2.1168]], "atoms_A": [["Ir", 4.889, 4.321, 6.428], ["Al", 6.111, 3.457, 8.545]]}, "atoms_between_A": [["Al", 1.222, 1.728, 4.299], ["Al", 3.667, 0.0, 4.3], ["Al", 6.11, 3.457, 4.3], ["Ir", 6.111, 0.865, 4.319], ["Ir", 1.222, 4.321, 4.319], ["Ir", 3.666, 2.592, 4.319], ["Ir", 4.889, 4.321, 6.421], ["Al", 2.443, 3.458, 6.43], ["Al", 0.001, -0.001, 6.43], ["Ir", 0.002, 2.594, 6.424], ["Al", 4.889, 1.729, 6.43], ["Ir", 2.442, 0.863, 6.424], ["Ir", 6.116, 0.864, 8.527], ["Ir", 3.662, 2.593, 8.527], ["Al", 3.657, 0.008, 8.542], ["Al", 6.121, 3.449, 8.542], ["Ir", 1.222, 4.321, 8.548], ["Al", 1.222, 1.729, 8.551], ["Ir", 4.889, 4.321, 10.589], ["Al", 4.889, 1.729, 10.646], ["Ir", 0.011, 2.579, 10.661], ["Ir", 2.433, 0.878, 10.661], ["Al", 0.024, 5.164, 10.699], ["Al", 2.42, 3.478, 10.699], ["Ir", 6.084, 0.845, 12.7], ["Ir", 3.694, 2.613, 12.701], ["Al", 6.079, 3.454, 12.732], ["Al", 3.699, 0.004, 12.732], ["Ir", 1.223, 4.321, 12.905], ["Al", 1.222, 1.729, 12.914], ["Al", 4.889, 1.728, 14.915], ["Ir", 4.889, 4.321, 14.923], ["Al", 0.033, 3.454, 15.096], ["Al", 2.412, 0.003, 15.096], ["Ir", 2.418, 2.611, 15.126], ["Ir", 0.027, 0.845, 15.126], ["Al", 6.087, 5.164, 17.13], ["Al", 3.69, 3.478, 17.13], ["Ir", 3.678, 0.878, 17.165], ["Ir", 6.099, 2.579, 17.165], ["Al", 1.222, 1.728, 17.181], ["Ir", 1.222, 4.321, 17.237], ["Ir", 4.888, 4.321, 19.277], ["Al", 4.888, 1.729, 19.276], ["Al", 7.323, 3.449, 19.284], ["Al", 2.453, 0.009, 19.284], ["Ir", 2.449, 2.594, 19.297], ["Ir", -0.005, 0.864, 19.297], ["Al", 1.222, 1.729, 21.407], ["Al", 6.109, 0.0, 21.407], ["Al", 3.667, 3.458, 21.407], ["Ir", 1.222, 4.322, 21.398], ["Ir", 6.108, 2.594, 21.395], ["Ir", 3.668, 0.863, 21.395]], "upper_crystal": {"fills_the_heights_above_A": 22.458, "vectors_A": [[2.4443, 1.7284, 0.0], [-2.4443, 3.4567, 0.0], [1.2221, -1.7284, 2.1168]], "atoms_A": [["Ir", 7.332, 6.05, 19.283], ["Al", 8.554, 6.914, 21.4]]}}, "notes_on_the_results": {"doubts": ["In the transmission's longer slab r²SCAN leaves a force of 0.17 eV/Å on a relaxed atom."]}, "run_times": ["r²SCAN relaxation between two leads, in our DFT code (90 atoms): 14 s on one H200.", "r²SCAN transmission in our DFT code (138 atoms): 1,852 s on one H200.", "PBEsol transmission in our DFT code (138 atoms): 370 s on one H200.", "LAK transmission in our DFT code (138 atoms): 2,844 s on one H200.", "PBEsol+SOC transmission in our DFT code (138 atoms): 4,950 s on one H200."]}